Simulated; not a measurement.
{"fragment": "F", "formula": "F", "covered_by": "O*, 14 in the cell, or 13.8 a nm²", "face": "Ru(0001)", "about": "Part of a network of reactions for the thermal atomic layer deposition of Ru on itself. The slab was cut from the crystal at rev-vdW-DF2's lattice (a = 2.711, c = 4.276 Å), and is 6.4 Å thick, with its lowest 50% of atoms held. In rev-vdW-DF2's tests of this slab with Cl, CO and an adatom, a finer k-mesh than the energies' moved an energy of adsorption by up to 0.01 eV (0.5%), a wider cell (where the site was the same) by 0.01 eV (0.6%), and more held layers by 0.07 eV (3.3%), where the percentages are of those energies' mean size.", "method": "Plane-wave PAW DFT in our DFT code. rev-vdW-DF2 made the structures and vibrations, from starts that learned potentials proposed, and r²SCAN+rVV10, optB88-vdW and RPBE are single points on those structures. optB88-vdW is close kin to rev-vdW-DF2, so their agreement shows little. RPBE has no dispersion, so it binds large fragments too weakly, to the slab and to each other. A star marks what is adsorbed. Energies are electronic, with no zero-point energy unless they say so. PET-MAD ran with D3 dispersion. The slab is Ru64, with its lowest 32 atoms held, in a cell of 1.02 nm² by 22.5 Å, with a dipole correction. Its k-mesh is 2×2 shifted for structures and 3×3 shifted for energies, which are extrapolated from a Gaussian smearing of 0.2 eV. Each energy had a search for lower electronic states. rev-vdW-DF2's also tested for a magnet, and the other methods have spin only where it found one. In a bond or a structure the slab's atoms are marked (s) and the layer's (l), and z is from the slab's highest atom under the layer alone. Atoms count as bonded within 1.22 times the sum of their covalent radii plus 0.1 Å, and hollows of different stacking aren't told apart. Wavenumbers are with the slab held still, so by the reduced mass the stretch of a bond to one of its atoms is too low, by up to about half where that atom is much the lighter. The layer is held still too, so the stretch of a heavy atom's bond to one of its light atoms can be several times too low. The layer's copies are spectators, and whatever the equation names is added to them. Every structure has that same count, which stay whole on the slab but are arranged anew, and its energy is taken against the layer alone, as its own search arranged it, which needn't be the lowest way. What is added can squeeze the spectators into the rest of a small cell, which can cost more than on a wide face at this coverage. Only a metal atom that is added, bare or in a complex, may bond to spectators, and not if one of its ligands is their like. Any other bond to one counts as another species, and so as another step. Whether such a layer would form, or last at a process's temperature, isn't tested here.", "the_layer_alone_in_rev-vdW-DF2": {"copies_by_their_bonds": {"O to 3 Ru": 14}}, "known_errors": ["Against 9 binding energies of H, O and small molecules on Ru, Rh and Ir, derived from measurements, the mean absolute error was 0.33 eV (29% of the mean size) in rev-vdW-DF2, 0.49 (43%) in r²SCAN+rVV10, 0.33 (29%) in optB88-vdW and 0.29 (25%) in RPBE. In rev-vdW-DF2, all of them were too strong. RPBE's error is mostly that of NH₃ and two alkanes, which it binds too weakly or not at all. In rev-vdW-DF2, 7 differences between them of over 0.2 eV (0.61 on average) were 25% off, and 100% had the right sign. So rev-vdW-DF2 missed our pass mark (0.2 eV and 25%, with differences under 50% off and 85% right in sign). Trends between faces are barely tested. No measured case had a halogen, a precursor or a large ligand, or was on Mo or a compound.", "That check is of clean faces. Among spectators only two values were checked, water's binding among O on Ru and CO's barrier to burning among O on Rh (with 0.44 of a layer, against the measured 0.5), and the mean absolute error was 0.18 eV (20% of the mean size) in rev-vdW-DF2, 0.33 (37%) in r²SCAN+rVV10, 0.18 (21%) in optB88-vdW and 0.27 (30%) in RPBE. These are too few for a pass.", "A lower arrangement may exist. A fragment that is no step's reactant has seldom had such a start.", "Of 161 random states and tops on covered faces, a search twice as long from another seed found one lower by over 0.1 eV for 29 (18%), by 1.12 eV at most, and only a higher one for 25. It found one for 1 of the 2 that had none.", "In 14 random cases with no spin in the narrower cells, VASP's r²SCAN+rVV10 gave the saddles' heights over their two ends within 0.008 eV of this program's on average (1.0% of their mean size), and 0.04 eV at worst."], "search": "The learned potential PET-MAD relaxed 72 starts, and then 32 changes to the lowest. Another learned potential relaxed the lowest again. DFT relaxed 4 of the proposed structures.", "reaction": "F(g) → F*", "its_energy_eV": {"covered": {"rev-vdW-DF2": -2.77, "r²SCAN+rVV10": -2.68, "optB88-vdW": -2.73, "RPBE": -2.1, "range": "0.67 eV, 26% of their mean size (0.09 eV without RPBE)", "signs": "agree"}, "clean": {"rev-vdW-DF2": -4.28, "r²SCAN+rVV10": -4.22, "optB88-vdW": -4.25, "RPBE": -3.74}}, "rise_from_the_clean_face_eV": {"rev-vdW-DF2": 1.51, "r²SCAN+rVV10": 1.54, "optB88-vdW": 1.52, "RPBE": 1.64, "range": "0.13 eV, 8% of their mean size (0.03 eV without RPBE)", "signs": "agree"}, "in_rev-vdW-DF2": {"bonded": "F to 1 Ru", "bonded_on_the_clean_face": "F to 3 Ru", "bonds_to_the_slab_Å": {"F1–Ru(s)": [1.96]}, "bader_charge_e": -0.55, "work_function_eV": {"the_layer_alone": 6.62, "with_it": 6.89}, "wavenumbers_cm-1": "66 261 475", "to_the_nearest_spectators_Å": ["F1–O(l) 2.38", "F1–O(l) 2.48", "F1–O(l) 3.51"], "structure_Å": "F1 0.00 0.00 1.90; Ru(s) 0.50 0.32 0.03; O(l) 1.93 1.15 1.10; O(l) -2.06 -1.15 1.13; O(l) 3.22 -1.18 1.18"}, "run_times": ["a search for a fragment's layers with the learned potential PET-MAD (82 atoms): 707 s on 16 vCPUs (AMD EPYC).", "anneals by molecular dynamics, and relaxations with a learned potential, and not DFT (78 atoms): 85 s on one shared H100.", "relaxations with a learned potential, and not DFT, 2 runs (78 to 79 atoms): 1 s each on one shared H100.", "rev-vdW-DF2 relaxation of a slab in our DFT code, 7 runs (78 to 79 atoms): 42 to 83 s each on 16 vCPUs (AMD EPYC, Intel Xeon).", "rev-vdW-DF2 single point on a slab in our DFT code, with a search for lower electronic states, 4 runs (78 to 79 atoms): 23 to 336 s each on 16 vCPUs (AMD EPYC, Intel Xeon).", "a search for a fragment's poses with the learned potential PET-MAD (65 atoms): 40 s on 16 vCPUs (AMD EPYC).", "a search for a fragment's poses among spectators with the learned potential PET-MAD (79 atoms): 176 s on 16 vCPUs (AMD EPYC).", "r²SCAN+rVV10 single point on a slab in our DFT code, with a search for lower electronic states, 2 runs (78 to 79 atoms): 111 to 172 s each on 16 vCPUs (AMD EPYC).", "optB88-vdW single point on a slab in our DFT code, with a search for lower electronic states, 2 runs (78 to 79 atoms): 42 to 111 s each on 16 vCPUs (AMD EPYC, Intel Xeon).", "RPBE single point on a slab in our DFT code, with a search for lower electronic states, 2 runs (78 to 79 atoms): 42 to 120 s each on 16 vCPUs (AMD EPYC, Intel Xeon).", "rev-vdW-DF2 force constants of an adsorbate by finite differences in our DFT code (79 atoms): 245 s on 16 vCPUs (Intel Xeon)."]}